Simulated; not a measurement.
{"formula": "InGa3O6", "space_group": "P-1", "property": "point defect", "of": {"defect": "In on Ga's site", "site": ["Ga", "2i", 0.4222, 0.6883, 0.8169]}, "method": {"name": "r²SCAN supercell at one k-point, searched from several starting structures in PBEsol, corrected for its size, and set against HSE06's band edges", "program": "VASP 6.6.1, with our DFT code for the band edges and the permittivity, and pydefect 0.10.1 for the correction", "known_error": "This sort of defect wasn't checked systematically, but donors' levels deeper than 0.1 eV were 0.4 eV from measured ones on average, and anion vacancies' 0.6 eV; formation energies were 0.5 eV off for Schottky and Frenkel pairs, nearly all in halides, and a like calculation of neutral oxygen vacancies was 0.8 eV off."}, "notes": ["O₂ is taken as no richer than at 1000 K and 1 bar, and all else is at 0 K.", "An electron that might trap itself beside it wasn't sought. Only the nearest neighbours are listed, so longer bonds may be left out. HSE06 often makes so wide a gap too narrow, by a few tenths of an eV or, in the widest, by over 2 eV, so levels may lie further from one edge or both than is given, and one just inside the true gap may be missed. The edges' error also passes into the formation energies of charged states, and of those with a shallow or localised carrier.", "The remaining notes are on the crystal's structure and ground state.", "The gap in r²SCAN is typically 20 to 30% too narrow, by our tests."], "caution": "Some of these results are doubtful; see the notes after them.", "values": {"host_band_gap_eV": 3.76, "stable_charges": [0], "transition_levels": [], "formation_energy_with_fermi_level_at_valence_band_top_eV": {"0": 0.17}, "formation_energy_with_fermi_level_in_mid_gap_eV": 0.17, "growth_for_these_energies": {"favours_the_defect": "most", "chemical_potentials_from_elements_at_0_K_eV": {"In": 0.0, "Ga": -0.58}, "in_equilibrium_with": ["the phases into which the crystal would decompose, in its place", "solid InGaO₃ from the Materials Project"]}}, "structure": {"cell": {"a": 6.289, "b": 6.498, "c": 6.677, "alpha": 72, "beta": 61.95, "gamma": 75.79}, "sites": [["In", "2i", 0.0768, 0.3118, 0.195], ["Ga", "2i", 0.1081, 0.1729, 0.7089], ["Ga", "2i", 0.4052, 0.8117, 0.2941], ["Ga", "2i", 0.4222, 0.6883, 0.8169], ["O", "2i", 0.0628, 0.6664, 0.0614], ["O", "2i", 0.1295, 0.9665, 0.2635], ["O", "2i", 0.2392, 0.3233, 0.4042], ["O", "2i", 0.3013, 0.6778, 0.6035], ["O", "2i", 0.3683, 0.0101, 0.7688], ["O", "2i", 0.4555, 0.3527, 0.9321]], "relaxed_in": "r²SCAN", "starting_structure": "an ordered model of a disordered alloy, made by putting other elements into a structure from the Materials Project or the Crystallography Open Database and relaxing it with the learned potential PET-OMat"}, "ground_state": {"method": "r²SCAN", "program": "our DFT code", "energy_above_hull_meV_per_atom": 12, "magnetic_order": "none"}, "notes_on_the_results": {"notes": ["Charges from +2 to −2 were calculated, in a supercell of 80 atoms whose images lie 9.7 Å apart. There, at one mean-value k-point, away from Γ, VASP relaxed 16 defect structures with PBEsol, and then, with r²SCAN, the best at each charge that the defect held. A relaxation stops, often at its first step in the second functional, once it is predicted to gain under 4 meV more in the first or 8 meV in the second, and that gain is counted. One that runs out of steps may have up to 50 meV left. The size correction (after Kumagai and Oba) uses a static permittivity of 9.4 to 12.1 by axis. Of three sites it is on the one that is lowest at a charge of 0, by 0.51 and 0.55 eV in PBEsol. Its other charges were started only there, and on another site its levels may differ.", "Aligned by the mean electrostatic potential, HSE06's valence-band top lies 0.84 eV below r²SCAN's, and its conduction-band bottom 0.29 eV above r²SCAN's, whose gap is 2.63 eV with the supercell's settings. Unless it is said below, a deep level stays put while those edges move, so its depth changes by that edge's shift.", "At a charge of 0, it has 6 O at 2.09 to 2.20 Å, where Ga had 6 O at 1.93 to 2.08 Å. At a charge of +1 the defect has the localised hole. It is shared by two O, which close from 2.84 to 2.44 Å and hold 44% and 40% of its orbital.", "These energies put the crystal 12 meV per atom above its competing phases of other formulas, which is within the functional's error, so it is taken as level with them, which narrows the chemical potentials' range or fixes them.", "The following capture's numbers are only for information, and aren't settled, since the energy of one of its two charges isn't. At a charge of +1 the defect can capture an electron from the conduction-band bottom, which frees 3.09 eV. The atoms then move, by 2.5 amu^½ Å in mass-weighted distance, and give 1.10 eV to phonons, so the emission peaks at 1.99 eV. Of that relaxation, 0.31 eV is the correction for the cell's size, mostly for the ions' polarisation beyond it. The motion and its forces are only those within the cell. By the forces that set off that motion, the phonons' mean energy is 53 meV, and so the Huang–Rhys factor is 21. That makes the band 0.57 eV wide at half its height in the cold, and 0.65 eV at 300 K. The two states' parabolas cross 0.90 eV up, which is the classical barrier to capture without light. Any error in HSE06's gap passes into these energies.", "A hole traps itself beside it by 0.67 eV, and in the perfect crystal by 0.55 eV, so the defect hardly binds it, and the energy and levels at a charge of +1 aren't counted.", "These numbers aren't settled, and are only for information. With the Fermi level at the valence-band top, the formation energy came out at 0.58 eV at a charge of +2 and −0.50 eV at +1. A localised carrier's energy is from an orbital of the distorted cell without it, and moves with its band edge from r²SCAN to HSE06. Counted from the valence-band top, the runs put the level (+1/0) at 0.67 eV."]}, "run_times": {"this_property": ["Our DFT code, r²SCAN single point (20 atoms, 48 k-points): 10 s on 4 vCPUs (AMD EPYC).", "Our DFT code, HSE06 single point with band energies (20 atoms, 48 k-points, bands at 3 k-points): 2.9 min on 16 vCPUs (AMD EPYC).", "Our DFT code, r²SCAN single point with band energies (20 atoms, 100 k-points, bands at 4 k-points): 9 s on 16 vCPUs (AMD EPYC).", "Our DFT code, r²SCAN DFPT Γ-point phonons, permittivity and Born charges with their ground state (20 atoms, 80 k-points, 80-point k-mesh for the density and further k-points of its own for the field's response): 2.5 min on 16 vCPUs (AMD EPYC).", "pydefect, finite-size charge corrections, 20 runs: 2 to 5 s each on 4 vCPUs (AMD EPYC), summing to 55 s.", "Its runs, timed or not, include those on the perfect crystal, and any on an element, but not those behind its hull of competing phases."]}}